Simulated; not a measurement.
{"formula": "GaAlSb2", "space_group": "P-4m2", "property": "point defect", "of": {"defect": "Ga vacancy"}, "method": {"name": "r²SCAN+rVV10 supercell at one k-point, searched from several starting structures in PBEsol, corrected for its size, and set against HSE06's band edges, with the energies of the states that are stable or nearly so from a larger supercell of 96 atoms", "program": "VASP 6.6.1, with our DFT code for the band edges and the permittivity, and pydefect 0.10.1 for the correction", "known_error": "This sort of defect wasn't checked systematically, but donors' levels deeper than 0.1 eV were 0.4 eV from measured ones on average, and anion vacancies' 0.6 eV; formation energies were 0.5 eV off for Schottky and Frenkel pairs, nearly all in halides, and a like calculation of neutral oxygen vacancies was 0.8 eV off; those tests had no larger supercell."}, "notes": ["Charges from +1 to −3 were calculated, in a supercell of 48 atoms whose images lie 11.5 Å apart. There, at one mean-value k-point, away from Γ, VASP relaxed 26 defect structures with PBEsol, and then, with r²SCAN+rVV10, the best at each charge that the defect held. A relaxation stops, often at its first step in the second functional, once it is predicted to gain under 4 meV more in the first or 8 meV in the second, and that gain is counted. One that runs out of steps may have up to 50 meV left. The size correction (after Kumagai and Oba) uses a static permittivity of 13.6.", "At a charge of −1 or above, the vacancy's holes can bond the anions around it in many ways. So further starting structures brought those anions together, or moved one towards the empty site. The most promising new structures, if any, were also relaxed in r²SCAN+rVV10, and count where it finds them clearly lower. A still lower one isn't ruled out.", "The remaining notes are on the crystal's structure and ground state.", "Without spin–orbit coupling, a narrow gap in r²SCAN+rVV10 of a compound of Sb, Te, Hg or Tl can be too wide as well as too narrow.", "With spin–orbit coupling a gap in r²SCAN+rVV10 is usually too narrow, so it needn't be nearer the real one than the gap without."], "caution": "Some of these results are doubtful; see the notes after them.", "structure": {"cell": {"a": 4.338, "c": 6.129}, "sites": [["Ga", "1a", 0, 0, 0], ["Al", "1c", 0.5, 0.5, 0.5], ["Sb", "2g", 0, 0.5, 0.2487]], "relaxed_in": "r²SCAN+rVV10", "starting_structure": "an ordered model of a disordered alloy, made by putting other elements into a structure from the Materials Project or the Crystallography Open Database and relaxing it with the learned potential PET-OMat"}, "values": {"host_band_gap_eV": 1.1, "stable_charges": null, "transition_levels": [{"charges": "+1/-1", "above_valence_band_eV": null, "below_conduction_band_eV": null}, {"charges": "-1/-2", "above_valence_band_eV": 0.34, "below_conduction_band_eV": 0.76}, {"charges": "-2/-3", "above_valence_band_eV": 0.66, "below_conduction_band_eV": 0.44}], "formation_energy_with_fermi_level_at_valence_band_top_eV": {"+1": 2.37, "-1": 2.87, "-2": 3.21, "-3": 3.86}, "formation_energy_with_fermi_level_in_mid_gap_eV": 2.11, "growth_for_these_energies": {"favours_the_defect": "most", "chemical_potentials_from_elements_at_0_K_eV": {"Ga": -0.41}, "in_equilibrium_with": ["elemental Sb", "solid GaSb from the Materials Project"]}, "opposite_growth": {"chemical_potentials_from_elements_at_0_K_eV": {"Ga": 0.0}, "in_equilibrium_with": ["elemental Ga"], "adds_to_formation_energy_eV": 0.41}, "unpaired_electrons": {"+1": 0, "-1": 0, "-2": 1, "-3": 0}}, "ground_state": {"method": "r²SCAN+rVV10", "program": "our DFT code", "energy_above_hull_meV_per_atom": 4, "magnetic_order": "none"}, "notes_on_the_results": {"notes": ["Aligned by the mean electrostatic potential, HSE06's valence-band top lies 0.17 eV below r²SCAN+rVV10's, and its conduction-band bottom 0.20 eV above r²SCAN+rVV10's, whose gap is 0.73 eV with the supercell's settings. These values leave out spin–orbit coupling, which narrows the ground state's gap by 0.21 eV. Unless it is said below, a deep level stays put while those edges move, so its depth changes by that edge's shift.", "With r²SCAN+rVV10, VASP also relaxed the states that are stable or nearly so in a larger supercell, of 96 atoms whose images lie 15.0 Å apart, and corrected them likewise. That changed their energies by −0.12 eV at +1, +0.09 eV at −1, −0.01 eV at −2 and −0.09 eV at −3. The results include those changes, while the structures, the relaxation that follows a capture and the energy of any state that wasn't run there are the first cell's. Counting from the valence-band top, the first cell alone gave (+1/−1) at 0.15 eV; (−1/−2) at 0.44 eV; (−2/−3) at 0.74 eV. Not all of that is settled. A still larger cell might move (+1/−1) by up to as much again, either way.", "Not every state passed its checks in the larger supercell: at a charge of 0, a carrier that was held in the first cell didn't stay localised there. So that cell gives no settled energy at a charge of 0. Any figure for that charge is only rough, and takes its change from the nearest states that passed, as −0.01 eV at 0. That leaves the list of stable charges and the level (+1/−1) unsettled.", "At a charge of −1 and −2 the hole has a wide orbital made of the band's own states, so that hole's energy is counted from the valence-band top, and moves with it from r²SCAN to HSE06.", "At a charge of −3, its 4 nearest Sb (at first 2.65 Å away) move about 0.3 Å inwards. At a charge of −2, with one unpaired electron and 39% of the atoms' spin on two Sb, its 4 nearest Sb (at first 2.65 Å away) move about 0.25 Å inwards. At a charge of −1, its 4 nearest Sb (at first 2.65 Å away) move about 0.25 Å inwards. At a charge of +1, one Sb atom nearby moves 2.3 Å, into the empty site, and then has 3 Sb at 2.86 Å.", "These energies put the crystal 4 meV per atom above its competing phases of other formulas, which is within the functional's error, so it is taken as level with them, which narrows the chemical potentials' range or fixes them.", "The following capture's numbers are only for information, and aren't settled, since a carrier has a wide orbital, which so small a cell confines. At a charge of −3 the defect can capture a hole from the valence-band top, which frees 0.66 eV. The atoms then move, and give 0.05 eV to phonons, so the emission peaks at 0.60 eV. They relax too little within the cell for the phonons' energy to be told from noise, but by a classical estimate the band is 0.12 eV wide at half its height at 300 K. As it came, that energy is 23 meV, for a Huang–Rhys factor of 2.2, which is only for information. The two states' parabolas cross 1.8 eV up, which is the classical barrier to capture without light. Any error in HSE06's gap passes into these energies.", "These numbers aren't settled, and are only for information. The charges that came out stable are +1, −1, −2 and −3. Counted from the valence-band top, the runs put the level (+1/−1) at 0.25 eV.", "At a charge of +1 it has in effect become Sb on Ga's site beside a vacancy of Sb. No barrier to that change was calculated, so a plain vacancy may persist, with other levels. Only the nearest neighbours are listed, so longer bonds may be left out.", "Another form of this crystal is 1 meV per atom lower, so this one may be unstable to a distortion that this supercell can't hold."]}, "run_times": {"this_property": ["Our DFT code, r²SCAN single point, 2 runs (4 atoms): 5 s (72 k-points) and 13 s (360 k-points) on 4 vCPUs.", "Our DFT code, r²SCAN single point with band energies, 5 runs (4 atoms, 245 k-points): from 7 s (bands at 7 k-points) to 17 s (bands at 100 k-points) on 4 vCPUs, summing to 53 s.", "Our DFT code, HSE06 single point with band energies (4 atoms, 108 k-points, bands at 2 k-points): 31 s on 16 vCPUs (Intel Xeon).", "Our DFT code, r²SCAN DFPT Γ-point phonons, permittivity and Born charges with their ground state (4 atoms, 245 k-points, 1,568-point k-mesh for the density and further k-points of its own for the field's response): 66 s on 16 vCPUs (Intel Xeon).", "pydefect, finite-size charge corrections, 33 runs: 1 to 4 s each on 4 vCPUs, summing to 73 s.", "Its runs, timed or not, include those on the perfect crystal, and any on an element, but not those behind its hull of competing phases."]}}